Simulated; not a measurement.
{"formula": "Ba3Sc2WO9", "space_group": "P-3m1", "property": "Seebeck coefficient against doping and temperature", "of": {"carriers": "electrons"}, "method": {"name": "Boltzmann equation at a constant relaxation time, on HSE06's bands with spin–orbit coupling, as our own script fitted them to its levels and r²SCAN's", "program": "The DFT code and BoltzTraP2 26.3.1", "known_error": "In our only tests with gaps over 1 eV in r²SCAN, on three oxides and TiCoSb, whose gaps reach 2.2 eV, it fell short of all 14 measured coefficients, typically by a third."}, "notes": ["BoltzTraP2 interpolated the bands from 81 k-points that symmetry leaves distinct, and misses further points near the edges by about 1 meV.", "Each mass is that of one parabolic band with as many electrons and the same conductivity or Seebeck coefficient.", "The values without an axis are for grains of all orientations side by side.", "While one sign of carrier conducts, the coefficient depends on how the relaxation time changes with energy, and not on its length. The second set of values has scattering in proportion to the density of states, which in doped crystals missed measurements by more, nearly always falling short, and sometimes had the wrong sign.", "The highest power factor is sought among the dopings of 10¹⁷ to 10²¹ per cm³ that give the coefficient the carriers' own sign, and leave the Fermi level within 0.5 eV of the gap.", "Doping only moves the Fermi level in the static crystal's bands, which is crude at 10²¹ per cm³. Phonon drag and polarons are left out, and whether the crystal can be so doped or so heated isn't calculated.", "The remaining notes are on the crystal's structure and ground state.", "The gap in r²SCAN is typically 20 to 30% too narrow, by our tests."], "structure": {"cell": {"a": 5.823, "c": 7.149}, "sites": [["Ba", "1a", 0, 0, 0], ["Ba", "2d", "1/3", "2/3", 0.3243], ["Sc", "2d", "1/3", "2/3", 0.8431], ["W", "1b", 0, 0, 0.5], ["O", "3e", 0.5, 0, 0], ["O", "6i", 0.157, 0.843, 0.6546]], "relaxed_in": "r²SCAN", "starting_structure": "a calculated one, made by putting other elements into a structure from the Materials Project or the Crystallography Open Database and relaxing it with the learned potential PET-OMat"}, "values": {"net_doping_per_cm3": [1e+18, 1e+19, 1e+20, 1e+21], "seebeck_coefficient_microvolt_per_K": {"300 K": [-557, -367, -222, -110], "600 K": [-725, -528, -336, -155], "900 K": [-771, -573, -376, -181]}, "seebeck_coefficient_with_scattering_by_density_of_states_microvolt_per_K": {"300 K": [-427, -234, -75, -60], "600 K": [-579, -383, -199, -87], "900 K": [-669, -471, -279, -121]}, "seebeck_coefficient_by_axis_microvolt_per_K": {"a": {"300 K": [-557, -366, -223, -113], "600 K": [-729, -531, -340, -160], "900 K": [-777, -578, -381, -187]}, "c": {"300 K": [-559, -368, -221, -104], "600 K": [-715, -517, -325, -142], "900 K": [-756, -557, -360, -163]}}, "conductivity_over_relaxation_time_1e18_per_ohm_m_s": {"300 K": [0.024, 0.24, 2.2, 21], "600 K": [0.02, 0.2, 2.0, 18], "900 K": [0.017, 0.17, 1.7, 16]}, "conductivity_over_relaxation_time_by_axis_1e18_per_ohm_m_s": {"a": {"300 K": [0.026, 0.26, 2.4, 23], "600 K": [0.022, 0.22, 2.2, 20], "900 K": [0.019, 0.19, 1.9, 18]}, "c": {"300 K": [0.021, 0.21, 1.9, 18], "600 K": [0.017, 0.17, 1.6, 15], "900 K": [0.013, 0.13, 1.3, 12]}}, "fermi_level_above_the_conduction_band_bottom_eV": {"300 K": [-0.09, -0.03, 0.05, 0.15], "600 K": [-0.27, -0.15, -0.02, 0.12], "900 K": [-0.48, -0.3, -0.12, 0.08]}, "conductivity_mass_in_electron_masses": {"300 K": [1.2, 1.2, 1.3, 1.3], "600 K": [1.4, 1.4, 1.4, 1.5], "900 K": [1.6, 1.7, 1.7, 1.8]}, "seebeck_mass_in_electron_masses": {"300 K": [1.6, 1.7, 2.5, 4.1], "600 K": [3.0, 3.0, 3.1, 3.2], "900 K": [2.9, 2.9, 2.9, 2.7]}, "highest_power_factor_over_relaxation_time_1e10_W_per_m_K2_s": {"300 K": 27, "600 K": 45, "900 K": 51}, "doping_at_that_power_factor_per_cm3": {"300 K": 7e+20, "600 K": 8e+20, "900 K": 1e+21}, "seebeck_coefficient_at_that_power_factor_microvolt_per_K": {"300 K": -133, "600 K": -171, "900 K": -184}, "gap_of_these_bands_eV": 3.79}, "ground_state": {"method": "r²SCAN", "program": "dft", "energy_above_hull_meV_per_atom": 0, "magnetic_order": "none"}, "notes_on_the_results": {"notes": ["The bands are r²SCAN's, corrected by a fit to HSE06's own levels at 36 k-points. Near the edges the fit misses a point that is left out of it by about 2 meV, on average.", "The bands have a gap of 3.79 eV, against a gap of 2.83 eV in r²SCAN with spin–orbit coupling.", "Within 0.3 eV of their bottom, the conduction bands have minima at Γ (one valley) and at Γ (one valley, 0.11 eV higher)."]}, "run_times": {"this_property": ["r²SCAN+SOC single point with band energies, 3 runs (15 atoms, 4×4×4 k-mesh): from 10 s (bands at 6 k-points) to 26 s (bands at 82 k-points) on 16 vCPUs (AMD EPYC), summing to 52 s.", "Gaussian-process model of a hybrid's correction to the bands, 3 runs: 1 to 2 s each on 4 vCPUs (AMD EPYC), summing to 4 s.", "HSE06+SOC single point with band energies, 2 runs (15 atoms, 18 k-points, light settings): 90 s (bands at 12 k-points) and 2.8 min (bands at 18 k-points) on 16 vCPUs (AMD EPYC).", "BoltzTraP2, band interpolation and Boltzmann transport (15 atoms, 12 bands, 81 irreducible k-points): 5 s on 4 vCPUs (AMD EPYC).", "BoltzTraP2, band interpolation and search for valleys (15 atoms, 12 bands, 81 irreducible k-points): 2 s on 4 vCPUs (AMD EPYC).", "Together these used 83 vCPU-minutes."]}}